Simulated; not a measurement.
{"formula": "La4YC10", "space_group": "Fmmm", "property": "electric field gradients and quadrupole couplings", "method": {"name": "r²SCAN", "program": "dft", "known_error": "In our tests on 74 crystals, 83 quadrupole couplings of various elements lay typically 10% from the measured ones, and within 25% four times in five, though small ones can be far off."}, "notes": ["The gradients are for atoms at rest. Vzz is the tensor's principal value of largest size. A coupling is the size of eQVzz/h, for the isotope's tabulated quadrupole moment Q (Stone, IAEA, INDC(NDS)-0833, 2021). A site's number counts its element's sites in the structure's order."], "caution": "Some of these results are doubtful; see the notes after them.", "values": {"sites": {"La1": {"Vzz_1e21_V_per_m2": -20.1, "asymmetry": 0.36, "Vzz_axis": "along b (towards a neighbouring C)", "isotope": "139La", "quadrupole_coupling_size_MHz": 100, "highest_NQR_line_MHz": 21.2}, "La2": {"Vzz_1e21_V_per_m2": -17.1, "asymmetry": 0.04, "Vzz_axis": "along b (towards a neighbouring C)", "isotope": "139La", "quadrupole_coupling_size_MHz": 84.9, "highest_NQR_line_MHz": 18.2}, "Y": {"Vzz_1e21_V_per_m2": 8.39, "asymmetry": 0.89}, "C1": {"Vzz_1e21_V_per_m2": -5.82, "asymmetry": 0.2}, "C2": {"Vzz_1e21_V_per_m2": -6.26, "asymmetry": 0.06}, "C3": {"Vzz_1e21_V_per_m2": -6.15, "asymmetry": 0.02}}}, "structure": {"cell": {"a": 5.524, "b": 6.504, "c": 27.591}, "sites": [["La", "8i", 0, 0, 0.1991], ["La", "8i", 0, 0, 0.4015], ["Y", "4a", 0, 0, 0], ["C", "8h", 0, 0.4004, 0], ["C", "16m", 0, 0.0989, 0.0953], ["C", "16m", 0, 0.0989, 0.3004]], "relaxed_in": "r²SCAN", "starting_structure": "a calculated one from the Materials Project"}, "ground_state": {"method": "r²SCAN", "program": "dft", "energy_above_hull_meV_per_atom": 35, "magnetic_order": "none"}, "notes_on_the_results": {"notes": ["At Y, C1, C2 and C3, a coarser mesh of k-points may change the gradient by up to a quarter, or by 0.04 × 10²¹ V/m² where it is small.", "Where the asymmetry is near 1, Vzz's sign and axis say little."]}, "run_times": {"this_property": ["r²SCAN single point with electric field gradients, 2 runs (15 atoms): 7 s (351 k-points) and 11 s (800 k-points) on 16 vCPUs (AMD EPYC)."]}}